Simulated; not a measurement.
{"film": "amorphous In–Ga–Zn oxide (In:Ga:Zn = 3:1:2)", "defect": "one H in an oxygen vacancy", "method": "Plane-wave PAW DFT in VASP 6.6.1, with the potentials In_d, Ga_d_GW, Zn, O and H, at 450 eV, in a periodic amorphous cell of about 72 metal atoms, made self-consistent at the one k-point (¼, ¼, ¼). Each run begins with a rough one in PBEsol, which in a charged cell gives a BRMIX warning, as it starts from neutral atoms. Every run is a single point at a structure that r²SCAN relaxed in our DFT code, in a cell that a learned potential had quenched. A defect's structure is a minimum from a search about one site. It needn't be the lowest there, nor its charge the stable one. The cell has one defect for about 100 O, and a uniform background cancels any charge. Its O are matched to the perfect film's by the least movement, which also names any vacant site, and a distance from the defect is from the nearest of that site and its H. r²SCAN and LAK are meta-GGAs, and HSE06 is a screened hybrid. A shift is a core electron's binding energy, as XPS sees it, less its element's mean in the perfect cell. An initial-state shift has no hole, and is that of the depth of r²SCAN's 1s level, for the metals too. A shift with the hole comes from the cost in total energy of taking an electron from one atom's O 1s, In 3d, Ga 2p or Zn 2p shell and out of the cell, while the valence electrons relax, without spin, and the atoms and the other core electrons are held. That cost less the 1s level's depth is set against its mean over eight O, or two atoms of that metal, drawn at random from the perfect cell, and the difference is added to the initial-state shift. A defect's cell is aligned with the perfect one on the levels of the half of the atoms that lie furthest from the defect. The atoms described are any hydroxyl's O, the nearest metal to any H on metal and, where electrons are trapped, the nearby metal or pair of metals whose spheres gain most s electrons in r²SCAN. Beside an H, those must also match the metals that hold the electrons in our DFT code. If that leaves no O or no metal, the most changed one is added, which is that within 4 Å whose 1s level the defect moves most, up or down. In, Ga and Zn count as bonded to O within 2.65, 2.35 and 2.5 Å, and to H within 2.45, 2.2 and 2.25, and H to O within 1.3.", "film's_making": "The film is modelled by 7 cubic, periodic and stoichiometric cells of 168 atoms, with no surface and no hydrogen of their own. A learned potential cooled each from a melt, at 10 K/ps from 1,900 to 700 K, at no pressure. 1 more of this film's cells was dropped for beginning to crystallise. r²SCAN relaxed the cells to zero pressure, though a cube keeps a shear stress of about 1 GPa, and aged them: it put a vacancy (neutral, and +2) or a proton at each O, or a hydride beside each metal atom, relaxed, undid that and relaxed again, and kept any form that was over 0.04 eV lower with no O–O or metal–metal bond. A wider search can still find lower ones. A sputtered or ALD film isn't made so, and its structure may differ.", "known_errors": "An initial-state shift can have the wrong sign beside a defect: in our first 450 or so defects, r²SCAN's hole added 0.4 to 1.0 eV at a hydroxyl, and took 0.3 to 1.0 eV from a metal with trapped electrons, 0.2 ± 0.1 from a hydride's metal and 0.1 ± 0.2 from an O beside a vacancy. Beside a charged defect that was alone, with no free carriers, the shifts would be roughly 0.2 eV higher for each positive charge and lower for each negative one, which can be 100% of them, and that isn't added. The few drawn atoms leave the zero of the shifts with a hole unsure by about 0.04 eV, or 8% of a shift of 0.5 eV. In five defects' cells, a cutoff of 600 eV or four k-points moved r²SCAN's shifts by at most 0.01 eV, or 2% of their mean size. Between gases, such shifts were within about 5% of those of PySCF with all electrons, though each metal had only two or three gases. No larger cell was tried, and no second code has repeated a film.", "lab_check": "Against hydroxyls' measured O 1s shifts in eight crystalline hydroxides and oxyhydroxides, r²SCAN's were 14% (0.16 eV) off on average, mostly too small, which passes our bar of 25%. LAK's and HSE06's were 12% off. In amorphous InGaZnO₄, ZnGa₂O₄ and ZnAl₂O₄, seven separations of O 1s from a metal's line, less the same in that metal's own oxide, were 92% (0.23 eV) off in r²SCAN, which misses that bar, though the sources themselves scatter by 0.1 to 0.3 eV. The shifts of metal–metal bonds in GaSe and InSe had the right sign and were 33% too small, but are too few for a test. No shift at a vacancy or a hydride was checked.", "series": "XPS shifts: single H atoms in oxygen vacancies in amorphous In–Ga–Zn oxide (In:Ga:Zn = 3:1:2)", "cell": {"name": "cell 2, site 148", "atoms_with_no_defect": "In36 Ga12 Zn24 O96", "side_Å": 12.87, "film's_density_g/cm³": 6.19}, "charge": "+1", "hydrogen_is": "H on metal", "metals_about_the_vacant_site_in_the_perfect_film": "In2GaZn", "atoms_within_4_Å_of_the_defect_or_described_below,_by_their_numbers_in_this_cell,_xyz_in_Å": "the vacant site: 0.11 -0.12 0.15; H 167: 0.00 0.00 0.00; Zn 61: 1.47 1.00 -0.02; In 11: -0.80 -1.49 -0.99; In 19: -1.53 0.69 1.27; O 163: -1.53 -1.60 1.38; O 144: 2.58 -0.86 0.13; O 166: -0.90 0.13 -2.52; O 159: 0.29 2.60 -0.74; Ga 37: 1.74 -2.25 1.00; O 110: -0.17 0.73 2.84; O 120: -2.87 0.18 -0.35; O 165: 0.63 -2.96 -0.30; O 161: 2.24 1.19 -1.81; O 160: 2.46 1.30 1.62; O 119: 1.09 -1.85 2.64; In 7: 0.38 1.94 -2.76; Ga 43: -0.78 -2.00 3.00; O 107: -2.15 2.77 0.98; In 15: 1.89 0.11 3.37; Zn 69: -1.49 3.39 -0.82; O 91: -2.38 -2.92 -1.02", "atoms": [{"line": "O 1s of atom 160", "is": "the most changed O within 4 Å", "neighbours_(and_how_many_O_each_metal_has)": "Zn at 1.94 Å (4 O), In at 2.16 Å (7 O), In at 2.20 Å (6 O), In at 2.20 Å (7 O)", "from_the_defect_Å": 3.12, "in_the_perfect_film": "Zn at 1.98 Å (4 O), In at 2.14 Å (6 O), In at 2.23 Å (6 O), In at 2.24 Å (6 O)", "moved_from_there_Å": 0.21, "initial-state_shift_in_r²SCAN_eV": -0.32, "of_which_the_change_from_the_perfect_film_eV": -0.38, "shift_with_the_hole_eV": {"r²SCAN": -0.41, "LAK": -0.43, "HSE06": -0.41}}, {"line": "Zn 2p of atom 61", "is": "the nearest metal to an H on metal", "neighbours": "O at 1.94, 1.96, 2.11 and 2.18 Å; H at 1.78 Å; nearest metal Ga at 3.00 Å", "from_the_defect_Å": 1.77, "in_the_perfect_film": "O at 1.98, 1.98, 2.01 and 2.01 Å; nearest metal Ga at 2.93 Å", "moved_from_there_Å": 0.29, "initial-state_shift_in_r²SCAN_eV": 0.22, "of_which_the_change_from_the_perfect_film_eV": 0.26, "shift_with_the_hole_eV": {"r²SCAN": 0.0, "LAK": 0.01, "HSE06": -0.02}}], "other_atoms_within_4_Å": {"columns": "the atom (and its neighbours), its distance from the defect in Å, its initial-state shift in r²SCAN, and the change in that from the perfect film, in eV", "rows": ["In 11 (5 O and 1 H, was 6 O) 1.96 1.00 0.12", "In 19 (5 O and 1 H, was 6 O) 2.10 0.09 0.22", "O 163 (In2GaZn, was InGaZn) 2.54 -0.09 0.14", "O 144 (In2GaZn, was In2Ga) 2.58 0.00 0.18", "O 166 (In3Ga) 2.68 0.38 -0.12", "O 159 (In2Zn2) 2.71 -0.18 -0.06", "Ga 37 (4 O) 2.81 0.23 0.11", "O 110 (In3) 2.84 -0.41 0.04", "O 120 (In2Ga, was In3Ga) 2.90 -0.33 -0.09", "O 165 (In2Ga) 2.92 0.56 0.05", "O 161 (InGaZn2) 3.12 -0.43 -0.06", "O 119 (InGa2Zn) 3.18 0.60 -0.01", "In 7 (5 O) 3.40 0.25 0.01", "Ga 43 (4 O) 3.53 -0.18 0.01", "O 107 (In2Zn2) 3.64 -0.16 -0.11", "In 15 (6 O) 3.69 0.01 -0.15", "Zn 69 (4 O) 3.79 -0.12 -0.02", "O 91 (InGaZn2) 3.90 0.46 -0.11"]}, "initial-state_shifts_in_r²SCAN_of_the_cell's_95_O": {"mean_change_from_the_perfect_film_of_the_12_within_4_Å_eV": -0.04, "greatest_eV": {"here": 1.01, "at_the_same_sites_in_the_perfect_film": 1.02}, "number_over_+0.8_eV": {"here": 1, "at_the_same_sites_in_the_perfect_film": 1}}, "rough_addition_to_the_shifts_beside_the_defect_if_it_were_alone,_with_no_background_or_free_carriers,_as_a_point_charge_in_the_film's_calculated_static_permittivity_eV": 0.19, "mean_seconds_for_one_hole_on_16_vCPUs,_with_the_last_two_starting_from_r²SCAN's_orbitals": {"the start in PBEsol": 238, "r²SCAN": 414, "LAK": 561, "HSE06": 2680}, "run_times": ["r²SCAN ground state, with core levels and field gradients, in VASP, 2 runs (168 atoms): 549 to 684 s each on 16 vCPUs (AMD EPYC, Intel Xeon).", "single points with a core hole in r²SCAN, then LAK, then HSE06, in VASP, 2 runs (168 atoms): 3,492 to 4,297 s each on 16 vCPUs (Intel Xeon).", "LAK ground state, with core levels and field gradients, in VASP (168 atoms): 788 s on 16 vCPUs (Intel Xeon).", "HSE06 ground state, with core levels and field gradients, in VASP (168 atoms): 3,571 s on 16 vCPUs (AMD EPYC)."]}